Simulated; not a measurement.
{"formula": "Rb2CuCl4", "space_group": "P4/mmm", "property": "band gap", "method": {"name": "HSE06, without phonons or spin–orbit coupling", "program": "dft", "known_error": "In our tests on 44 magnetic insulators of 3d metals, HSE06 missed the measured gap, mostly an edge of absorption, by 0.7 eV on average, and was usually too wide."}, "notes": ["Whether the gap is direct is judged in the zone of the magnetic cell, which is twice as large as the crystal's primitive cell and folds its bands.", "Excitations within a partly filled d shell can absorb light far below this gap.", "The remaining notes are on the crystal's structure and ground state.", "r²SCAN+rVV10 can choose the wrong magnetic order, or give one to a crystal that really has none."], "values": {"band_gap_eV": 2.97, "gap_type": "indirect", "least_direct_gap_eV": 3.0, "sizes_of_the_largest_moments_within_atomic_spheres_μB": {"Cu": 0.62}}, "structure": {"cell": {"a": 7.245, "c": 4.21}, "sites": [["Rb", "2e", 0, 0.5, 0.5], ["Cu", "1a", 0, 0, 0], ["Cl", "4j", 0.222, 0.222, 0]], "relaxed_in": "r²SCAN+rVV10", "starting_structure": "a calculated one from the Alexandria database"}, "ground_state": {"method": "r²SCAN+rVV10", "program": "dft", "energy_above_hull_meV_per_atom": 29, "band_gap_eV": 1.33, "magnetic_order": "antiferromagnetic"}, "notes_on_the_results": {"notes": ["The remaining notes are on the crystal's structure and ground state.", "The crystal lies 29 meV per atom above another structure of this formula, a measured one (COD 1528214) in space group Cmce."]}, "run_times": {"this_property": ["HSE06 single point with band energies (14 atoms, 3×3×3 k-mesh, bands at 6 k-points, spin-polarised): 64 s on 16 vCPUs (Intel Xeon)."]}}